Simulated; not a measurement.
{"material": "Bi₂Te₂Se on MgPSe₃", "family": "stacked monolayers of unlike semiconductors", "design": {"first": "MgPSe3", "second": "Bi2Te2Se"}, "what": "The band offsets of one monolayer on another. The barrier for an electron is the second sheet's conduction edge less the first's, and for a hole the first's valence edge less the second's. Where a sheet's two faces are of different elements, the one named last faces the other sheet. A polar sheet's free structure may be given either way up. No sheet's stability was tested. Structures are Cartesian, in Å.", "method": "The programs are VASP 6.6.1 (our patched build r9) and our DFT code, both without spin polarisation. Each free sheet is relaxed in r²SCAN+rVV10 in VASP, within its structure type, after a rough relaxation in PBEsol. Its band edges against the vacuum are from HSE06 in VASP, plus a shift by spin–orbit coupling. Its r²SCAN edges, which are given for comparison, are also VASP's, without the coupling. For MgPSe₃, the spin–orbit shift is from r²SCAN in VASP. For Bi₂Te₂Se, the spin–orbit shift is the difference between HSE06's bands with and without the coupling, in our DFT code. That sheet's bands are then interpolated onto a finer k-mesh, with the help of r²SCAN's bands with the coupling, also from our DFT code. A slightly strained common cell gives the spacing, the binding and the dipole that joining makes, which is added to the offsets. The stack is relaxed in r²SCAN+rVV10 in VASP, with no dipole correction. Its binding and dipole are from single points in r²SCAN+rVV10 in our DFT code, with a dipole correction and without spin–orbit coupling. The common cell stands for a twisted or incommensurate stack, on which the spacing and binding depend. The sheets' mixing of states and screening of each other are left out, as are excitons, and an alloy is one ordered cell. The check against measurements used only VASP, with spin–orbit shifts from r²SCAN, so the steps in our DFT code are untested against measurement.", "check_against_measurements": {"summary": "No barrier for electrons was scored against a measurement in this family. Five between dichalcogenides of Mo, W or Pt were missed by 0.07 eV on average (Baranowski 2017, Li 2021, Catanzaro 2023, Zhao 2024, Zhang 2025). The one that was found for another sheet, from MoS₂ into BN, is converted from two measurements for holes that disagree (Xing 2020, Huberich 2026), and the calculation is 1.3 eV under their mean. The barrier for holes failed its check, mostly through doubtful measurements that it missed by up to 2.8 eV, as from WSe₂ into SnS₂ (Zribi 2019). It was 0.4 to 0.5 eV too small into BN from three dichalcogenides (Ulstrup 2019, Sushko 2020, Magorrian 2022), and 0.4 too large from MoSe₂ into PbI₂ (Xiao 2020). From WS₂ into GaS it is 0.97 eV, against 0.58 for stoichiometric GaS and 0.92 for a sulphur-poor film (Lu 2021). The least change below is a guess from those misses. No binding energy was checked.", "properties": {"barrier for electrons": {"bar": "unchecked", "least_change_taken_as_resolved": "0.6 eV"}}, "failed": {"barrier for holes": "an error in a change of 1.12 eV, against a bar of 0.35 and 1.07 for predicting no change, mostly through three doubtful measurements among nine"}}, "first": {"name": "MgPSe3", "formula": "MgPSe3", "structure_type": "a honeycomb of cations around pairs of P, like FePS₃", "edges_against_the_facing_vacuum_eV": {"r2SCAN": {"valence": -6.243, "conduction": -3.747}, "HSE06": {"valence": -6.587, "conduction": -3.539}, "HSE06_with_spin_orbit_shift": {"valence": -6.573, "conduction": -3.535}}, "edges_in_this_cell's_zone": ["K", "K"], "gap_eV": 3.039, "least_direct_gap_eV": 3.039, "vacuum_rise_from_far_to_facing_side_eV": -0.0, "before_relaxing": {"symbols": ["Mg", "Mg", "Se", "Se", "Se", "Se", "Se", "Se", "P", "P"], "cell": [[6.404, 0.0, 0.0], [-3.202, 5.546027, 0.0], [0.0, 0.0, 17.430287]], "positions": [[0.0, 0.0, 8.74005], [3.202, 1.848676, 8.690238], [1.034246, 1.860877, 7.0], [-1.07331, 1.883431, 10.430287], [-2.107556, 3.719905, 7.0], [-1.034246, 5.533825, 10.430287], [1.07331, 5.511272, 7.0], [2.107556, 3.674797, 10.430287], [0.0, 3.697351, 7.608513], [0.0, 3.697351, 9.821775]]}, "relaxed": {"symbols": ["Mg", "Mg", "Se", "Se", "Se", "Se", "Se", "Se", "P", "P"], "cell": [[6.390194, -0.0, 0.0], [-3.195097, 5.53407, 0.0], [0.0, 0.0, 17.432024]], "positions": [[0.0, 0.0, 8.762135], [3.195097, 1.84469, 8.66989], [1.029954, 1.853547, 7.0], [5.315292, 1.879497, 10.432025], [-2.104855, 3.715331, 7.0], [2.165143, -0.008857, 10.432025], [1.074901, 5.499263, 7.0], [2.104855, 3.663429, 10.432025], [0.0, 3.68938, 7.608555], [0.0, 3.68938, 9.82347]]}}, "second": {"name": "Bi2Te2Se", "formula": "Bi2Te2Se", "structure_type": "five planes, like Bi₂Te₃", "edges_against_the_facing_vacuum_eV": {"r2SCAN": {"valence": -5.644, "conduction": -4.463}, "HSE06": {"valence": -5.813, "conduction": -4.451}, "HSE06_with_spin_orbit_shift": {"valence": -5.609, "conduction": -5.103}}, "edges_in_this_cell's_zone": ["0.14 Å⁻¹ from Γ", "Γ"], "gap_eV": 0.506, "least_direct_gap_eV": 0.747, "vacuum_rise_from_far_to_facing_side_eV": 0.0, "before_relaxing": {"symbols": ["Te", "Bi", "Se", "Bi", "Te"], "cell": [[4.5, 0.0, 0.0], [-2.25, 3.897114, 0.0], [0.0, 0.0, 19.19308]], "positions": [[0.0, 0.0, 7.0], [0.0, 2.598076, 8.5], [2.25, 1.299038, 9.59654], [0.0, 0.0, 10.69308], [0.0, 2.598076, 12.19308]]}, "relaxed": {"symbols": ["Te", "Bi", "Se", "Bi", "Te"], "cell": [[4.287766, 0.0, 0.0], [-2.143883, 3.713314, 0.0], [0.0, 0.0, 21.246226]], "positions": [[0.0, 0.0, 7.0], [0.0, 2.475543, 8.760946], [2.143883, 1.237771, 10.623113], [-0.0, 0.0, 12.48528], [0.0, 2.475543, 14.246226]]}}, "alignment": "type I, with both carriers lowest in Bi₂Te₂Se", "barriers_from_first_into_second_eV": {"electron": -1.512, "hole": -1.02}, "stack": {"principal_strains": [[0.0032, 0.0032], [-0.0032, -0.0032]], "spacing_A": 3.706, "rigid_binding_meV_per_A2": 12.27, "rise_of_second_sheet_by_the_dipole_eV": 0.056, "before_relaxing": {"symbols": ["Mg", "Mg", "Se", "Se", "Se", "Se", "Se", "Se", "P", "P", "Mg", "Mg", "Se", "Se", "Se", "Se", "Se", "Se", "P", "P", "Mg", "Mg", "Se", "Se", "Se", "Se", "Se", "Se", "P", "P", "Mg", "Mg", "Se", "Se", "Se", "Se", "Se", "Se", "P", "P", "Te", "Bi", "Se", "Bi", "Te", "Te", "Bi", "Se", "Bi", "Te", "Te", "Bi", "Se", "Bi", "Te", "Te", "Bi", "Se", "Bi", "Te", "Te", "Bi", "Se", "Bi", "Te", "Te", "Bi", "Se", "Bi", "Te", "Te", "Bi", "Se", "Bi", "Te", "Te", "Bi", "Se", "Bi", "Te", "Te", "Bi", "Se", "Bi", "Te"], "cell": [[12.82191, 0.0, 0.0], [-6.410954, 11.104099, 0.0], [0.0, 0.0, 28.107251]], "positions": [[0.0, 0.0, 8.762135], [3.205477, 1.850683, 8.66989], [1.0333, 1.859569, 7.0], [5.332561, 1.885603, 10.432025], [-2.111693, 3.727402, 7.0], [-4.238777, 11.095214, 10.432025], [1.078393, 5.51713, 7.0], [2.111693, 3.675331, 10.432025], [0.0, 3.701366, 7.608555], [0.0, 3.701366, 9.82347], [-3.205477, 5.55205, 8.762135], [0.0, 7.402733, 8.66989], [-2.172177, 7.411619, 7.0], [2.127083, 7.437653, 10.432025], [-5.31717, 9.279451, 7.0], [-1.0333, 5.543164, 10.432025], [-2.127084, 11.069179, 7.0], [-1.093784, 9.227381, 10.432025], [-3.205477, 9.253416, 7.608555], [-3.205477, 9.253416, 9.82347], [6.410955, 0.0, 8.762135], [9.616432, 1.850683, 8.66989], [7.444255, 1.859569, 7.0], [-1.078394, 1.885603, 10.432025], [4.299262, 3.727402, 7.0], [2.172178, 11.095214, 10.432025], [7.489348, 5.51713, 7.0], [8.522648, 3.675331, 10.432025], [6.410955, 3.701366, 7.608555], [6.410955, 3.701366, 9.82347], [3.205478, 5.55205, 8.762135], [6.410955, 7.402733, 8.66989], [4.238778, 7.411619, 7.0], [-4.283871, 7.437653, 10.432025], [1.093784, 9.279451, 7.0], [5.377655, 5.543164, 10.432025], [4.283871, 11.069179, 7.0], [5.317171, 9.227381, 10.432025], [3.205478, 9.253416, 7.608555], [3.205478, 9.253416, 9.82347], [-3.96397, 7.572733, 21.107251], [-1.826984, 6.338944, 19.346305], [8.85794, 5.105155, 17.484138], [-3.96397, 7.572733, 15.621971], [-1.826984, 6.338944, 13.861025], [0.31, 7.572733, 21.107251], [2.446985, 6.338944, 19.346305], [0.31, 5.105155, 17.484138], [0.31, 7.572733, 15.621971], [2.446985, 6.338944, 13.861025], [4.58397, 7.572733, 21.107251], [6.720955, 6.338944, 19.346305], [4.58397, 5.105155, 17.484138], [4.58397, 7.572733, 15.621971], [6.720955, 6.338944, 13.861025], [-1.826985, 3.871366, 21.107251], [0.31, 2.637577, 19.346305], [10.994924, 1.403789, 17.484138], [-1.826985, 3.871366, 15.621971], [0.31, 2.637577, 13.861025], [2.446985, 3.871366, 21.107251], [4.58397, 2.637577, 19.346305], [2.446985, 1.403789, 17.484138], [2.446985, 3.871366, 15.621971], [4.58397, 2.637577, 13.861025], [6.720955, 3.871366, 21.107251], [8.85794, 2.637577, 19.346305], [6.720955, 1.403789, 17.484138], [6.720955, 3.871366, 15.621971], [8.85794, 2.637577, 13.861025], [0.31, 0.17, 21.107251], [-3.963969, 10.04031, 19.346305], [6.720955, 8.806522, 17.484138], [0.31, 0.17, 15.621971], [-3.963969, 10.04031, 13.861025], [4.58397, 0.17, 21.107251], [0.310001, 10.04031, 19.346305], [-1.826985, 8.806522, 17.484138], [4.58397, 0.17, 15.621971], [0.310001, 10.04031, 13.861025], [8.85794, 0.17, 21.107251], [4.58397, 10.04031, 19.346305], [2.446985, 8.806522, 17.484138], [8.85794, 0.17, 15.621971], [4.58397, 10.04031, 13.861025]]}, "relaxed": {"symbols": ["Mg", "Mg", "Se", "Se", "Se", "Se", "Se", "Se", "P", "P", "Mg", "Mg", "Se", "Se", "Se", "Se", "Se", "Se", "P", "P", "Mg", "Mg", "Se", "Se", "Se", "Se", "Se", "Se", "P", "P", "Mg", "Mg", "Se", "Se", "Se", "Se", "Se", "Se", "P", "P", "Te", "Bi", "Se", "Bi", "Te", "Te", "Bi", "Se", "Bi", "Te", "Te", "Bi", "Se", "Bi", "Te", "Te", "Bi", "Se", "Bi", "Te", "Te", "Bi", "Se", "Bi", "Te", "Te", "Bi", "Se", "Bi", "Te", "Te", "Bi", "Se", "Bi", "Te", "Te", "Bi", "Se", "Bi", "Te", "Te", "Bi", "Se", "Bi", "Te"], "cell": [[12.82191, 0.0, 0.0], [-6.410954, 11.104099, 0.0], [0.0, 0.0, 28.399626]], "positions": [[0.000777, 0.002069, 8.749841], [3.205363, 1.849806, 8.683482], [1.032751, 1.864453, 7.0], [5.343207, 1.881747, 10.422571], [-2.106106, 3.72598, 7.002369], [-4.239869, 11.098327, 10.419947], [1.074328, 5.512885, 7.002981], [2.109187, 3.678747, 10.437301], [0.000744, 3.69937, 7.608947], [0.00187, 3.698226, 9.825239], [-3.205421, 5.554359, 8.750487], [-0.000305, 7.401945, 8.684495], [-2.17349, 7.416936, 7.003179], [2.129656, 7.445077, 10.42985], [-5.312075, 9.276852, 7.000827], [-1.029936, 5.534609, 10.431888], [-2.130579, 11.064576, 7.001169], [-1.101554, 9.229309, 10.437811], [-3.206581, 9.253975, 7.609074], [-3.206718, 9.253888, 9.825443], [6.412997, 0.001767, 8.750704], [9.616743, 1.849507, 8.684412], [7.444117, 1.865546, 7.001203], [-1.079409, 1.886116, 10.430556], [4.303661, 3.725056, 7.000823], [2.175154, 11.091452, 10.438405], [7.484517, 5.514215, 7.001317], [8.517019, 3.684696, 10.425804], [6.410228, 3.70157, 7.607689], [6.409928, 3.701748, 9.822688], [3.205729, 5.55181, 8.750712], [6.411116, 7.401299, 8.684125], [4.23669, 7.416609, 7.001665], [-4.279558, 7.441681, 10.440619], [1.098812, 9.27847, 7.002868], [5.371516, 5.534538, 10.432528], [4.280003, 11.066201, 7.000304], [5.31811, 9.222384, 10.420248], [3.206265, 9.254495, 7.608322], [3.206429, 9.255264, 9.823851], [-3.964373, 7.573084, 21.39947], [-1.826753, 6.338404, 19.632261], [8.857203, 5.101829, 17.771225], [-3.963199, 7.572963, 15.906233], [-1.832872, 6.344738, 14.137679], [0.310314, 7.57289, 21.39882], [2.44597, 6.339172, 19.6315], [0.307215, 5.107123, 17.770411], [0.309576, 7.573983, 15.907045], [2.448004, 6.330519, 14.137124], [4.583899, 7.573535, 21.398498], [6.721366, 6.338959, 19.631822], [4.586473, 5.106577, 17.769808], [4.583821, 7.571677, 15.907737], [6.726221, 6.341357, 14.133718], [-1.827085, 3.870861, 21.398692], [0.309921, 2.63847, 19.63196], [10.997738, 1.405278, 17.766753], [-1.827323, 3.870397, 15.908033], [0.314545, 2.640387, 14.135301], [2.446699, 3.871173, 21.399626], [4.584158, 2.637176, 19.631441], [2.446959, 1.400989, 17.770148], [2.447625, 3.871624, 15.906661], [4.577315, 2.643183, 14.139162], [6.721184, 3.871238, 21.398628], [8.857462, 2.638449, 19.631557], [6.717897, 1.405862, 17.771087], [6.719889, 3.87158, 15.908928], [8.859924, 2.629558, 14.138571], [0.309293, 0.169713, 21.398554], [-3.964109, 10.040514, 19.632014], [6.718114, 8.808324, 17.768042], [0.309018, 0.170439, 15.909605], [-3.961655, 10.031427, 14.140635], [4.58408, 0.169756, 21.398637], [0.309702, 10.040011, 19.631822], [-1.824562, 8.808505, 17.769464], [4.584988, 0.169077, 15.909002], [0.313655, 10.04221, 14.132071], [8.858788, 0.16974, 21.39935], [4.583953, 10.039622, 19.631761], [2.446733, 8.803331, 17.769099], [8.858101, 0.16999, 15.906368], [4.577471, 10.046176, 14.139361]]}}, "run_times": ["HSE06 bands of a free sheet in our DFT code, on 12×12 k-points (5 atoms): 20 s on 16 vCPUs (Intel Xeon).", "HSE06 bands of a free sheet with spin–orbit coupling in our DFT code, on 12×12 k-points (5 atoms): 940 s on 16 vCPUs (Intel Xeon).", "r²SCAN bands of a free sheet with spin–orbit coupling in our DFT code, on 24×24 k-points (5 atoms): 44 s on 16 vCPUs (AMD EPYC).", "single point in r²SCAN+rVV10, in our DFT code, 3 runs (40 to 85 atoms): 17 to 36 s each on 16 vCPUs (AMD EPYC)."]}